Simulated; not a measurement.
{"formula": "BaTa2O6", "space_group": "P-31m", "property": "point defect", "of": {"defect": "Fe on Ta's site"}, "method": {"name": "HSE06 supercell at one k-point, with the atoms held where r²SCAN left them after a search in PBEsol, and corrected for its size", "program": "VASP 6.6.1, with our DFT code for the band gap and the permittivities, and pydefect 0.10.1 for the correction", "known_error": "Twelve levels of V to Ni in five semiconductors, none an oxide or halide, lay 0.2 eV too near the valence band on average and up to 0.75."}, "notes": ["Charges from +1 to −3 were calculated, in a supercell of 72 atoms whose images lie 10.7 Å apart. There, at one mean-value k-point, away from Γ, VASP relaxed 24 defect structures with PBEsol, and then, with r²SCAN, the best at each charge that the defect held. A relaxation stops, often at its first step in the second functional, once it is predicted to gain under 4 meV more in the first or 8 meV in the second, and that gain is counted. One that runs out of steps may have up to 50 meV left. The size correction (after Kumagai and Oba) uses a static permittivity of 9.5 to 18.3 by axis.", "Where Fe has a partly filled d or f shell, its levels are less sure, since its structures and spins come from semilocal functionals, and a hybrid too can misplace such a shell.", "Only the nearest neighbours are listed, so longer bonds may be left out.", "The remaining notes are on the crystal's structure and ground state.", "In a wide-gap oxide of Ti, V, Nb, Ta, Mo or W, the gap in r²SCAN is typically 0 to 15% below the measured edge of absorption, by our tests."], "caution": "Some of these results are doubtful; see the notes after them.", "structure": {"cell": {"a": 5.351, "c": 5.679}, "sites": [["Ba", "1a", 0, 0, 0], ["Ta", "2d", "1/3", "2/3", 0.5], ["O", "6k", 0.3953, 0, 0.303]], "relaxed_in": "r²SCAN", "starting_structure": "a calculated one from the Alexandria database"}, "values": {"host_band_gap_eV": 5.93, "stable_charges": [1, 0, -1, -2, -3], "transition_levels": [{"charges": "+1/0", "above_valence_band_eV": 0.55, "below_conduction_band_eV": 5.38}, {"charges": "0/-1", "above_valence_band_eV": 1.77, "below_conduction_band_eV": 4.16}, {"charges": "-1/-2", "above_valence_band_eV": 2.23, "below_conduction_band_eV": 3.7}, {"charges": "-2/-3", "above_valence_band_eV": 5.1, "below_conduction_band_eV": 0.83}]}, "ground_state": {"method": "r²SCAN", "program": "our DFT code", "energy_above_hull_meV_per_atom": 17, "magnetic_order": "none"}, "notes_on_the_results": {"notes": ["VASP then ran HSE06 on five of the defect's structures and on the perfect cell, with the atoms held. Those are the states that were stable in r²SCAN or might become so, with any other spin that lay lowest in PBEsol but that neither of the two could hold, and the hybrid hasn't tested any other charge. The valence-band top is the perfect cell's highest level, moved by r²SCAN's step from its k-point to the true top, and the gap of 5.9 eV is HSE06's by our DFT code. These values leave out spin–orbit coupling, which narrows the ground state's gap by 0.05 eV.", "As the Fermi level rises through the gap, the defect's charge goes from +1 to 0, then −1, then −2, then −3. (+1/0) lies 0.55 eV above the valence-band top and 5.38 eV below the conduction-band bottom. (0/−1) lies 1.77 eV above the valence-band top and 4.16 eV below the conduction-band bottom. (−1/−2) lies 2.23 eV above the valence-band top and 3.70 eV below the conduction-band bottom. (−2/−3) lies 5.10 eV above the valence-band top and 0.83 eV below the conduction-band bottom.", "Counting from the valence-band top, the study from r²SCAN's energies, in the same gap, has (+1/0) at 0.61 eV; (0/−1) at 2.40 eV; (−1/−2) at 2.89 eV; (−2/−3) at 5.28 eV.", "At a charge of −3, with four unpaired electrons and 92% of the atoms' spin on one Fe, it has 6 O at 2.01 to 2.23 Å, where Ta had 6 O at 1.99 Å. At a charge of −2, with five unpaired electrons and 86% of the atoms' spin on one Fe, it has 6 O at 2.03 Å, where Ta had 6 O at 1.99 Å. At a charge of −1, with four unpaired electrons and 90% of the atoms' spin on one Fe, it has 6 O at 1.86 to 2.13 Å, where Ta had 6 O at 1.99 Å. At a charge of 0, with three unpaired electrons and 94% of the atoms' spin on one Fe, it has 6 O at 1.87 Å, where Ta had 6 O at 1.99 Å. At a charge of +1, with four unpaired electrons and 72% of the atoms' spin on one Fe, it has 6 O at 1.80 to 1.90 Å, where Ta had 6 O at 1.99 Å.", "In r²SCAN another spin lay about as low at a charge of −1. The hybrid may not have been run with that spin, so such a charge may be more stable than it seems here.", "In the study in r²SCAN, the last hole at a charge of +1 is bound hardly more deeply, if at all, than one that traps itself in the perfect crystal, which gains 0.75 eV with its self-interaction avoided. So it may belong or pass to the host, and that charge may not be stable. In the study in r²SCAN, the last electron at a charge of −3 is bound hardly more deeply, if at all, than one that traps itself in the perfect crystal, which gains 0.99 eV with its self-interaction avoided. So it may belong or pass to the host, and that charge may not be stable. In such a compound of Ta, HSE06's gap may be too wide as well as too narrow, and the levels' depths err with it.", "The remaining notes are on the crystal's structure and ground state.", "The crystal lies 17 meV per atom above another structure of this formula, one built by analogy with a form of BaNb₂O₆, in space group Pbam."]}, "run_times": {"this_property": ["Our DFT code, r²SCAN single point (9 atoms, 81 k-points): 4 s on 4 vCPUs (AMD EPYC 9R45).", "Our DFT code, HSE06 single point with band energies (9 atoms, 4×4×4 k-mesh, bands at 5 k-points): 67 s on 16 vCPUs (Intel Xeon).", "Our DFT code, r²SCAN single point with band energies (9 atoms, 180 k-points, bands at 4 k-points): 8 s on 4 vCPUs (Intel Xeon 6975P-C).", "Our DFT code, r²SCAN DFPT Γ-point phonons, permittivity and Born charges with their ground state (9 atoms, 81 k-points, further k-points of its own for the field's response): 13 s on 16 vCPUs (AMD EPYC).", "pydefect, finite-size charge corrections, 29 runs: 2 to 5 s each on 4 vCPUs, summing to 75 s.", "Its runs, timed or not, include those on the perfect crystal, and the semilocal search for the defect's structures."]}}